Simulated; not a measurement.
{"material": "amorphous SiO₂/largely crystalline HfO₂ with an oxide layer of 50% Ce and 50% Li", "family": "dipole layers between amorphous silica and largely crystalline hafnia", "design": {"dopant": "Li", "codopant": "Ce", "share": 50}, "added_cations_1e14_per_cm2": {"Ce": 3.63, "Li": 3.63}, "method": "Learned potentials made this structure. NEP89 quenched the two films, and PET-MAD relaxed them, and then, with every mass set to 25 u, melted the middle of the stack at 5000 K, held it at 3200 K for 4.5 ps, cooled it to 1400 K in 9 ps and then to 100 K, and relaxed it. r²SCAN at 500 eV (PAW, Γ point, dipole correction) then relaxed it for up to 12 steps, towards 0.12 eV/Å. Atoms tagged 0 stayed where the potentials put them, and those tagged 2 moved as one body. The undoped stacks' and crystalline oxides' values were calculated beforehand in the DFT code, with the same PAW files. A threshold shift is the vacuum step of a blank, which is the same stack with a layer of HfO₂, less this stack's.", "check_against_measurements": "This method missed its check: for six elements, differences between mean shifts were 0.32 V off, where 0.25 was allowed and predicting no change gives 0.44. That supports a large change's direction, and not its size. The other quantities are unchecked. No measured shift was compared for Ce. No measured shift was compared for Li.", "limits": "There is no silicon channel, gate metal or fixed charge, and the layer was put at the interface by hand. The potentials have no explicit long-range electrostatics. PET-MAD's energies favour large dipoles more than r²SCAN's do, so it probably exaggerates differences between layers. The slab's free faces can set its gap. The melt's height is fixed by an assumed volume for each oxide, which the added thickness mostly repeats.", "note": "This is one small glass. Its step scatters from glass to glass by 0.6 to 1.2 V, depending on the layer, so only the mean of many is a prediction. A state's shares are as the DFT code divides it among the atoms, and another division would give other shares.", "zero_of_the_shifts": "The blank only adds HfO₂ to HfO₂, which should shift nothing, yet its vacuum step lies 0.26 ± 0.05 V from that of the stack with no layer, for an unknown cause. So the zero of these shifts is unsure by about that much, and those from the blank were mostly more negative than the measured ones.", "threshold_shift_of_all_cells_V": {"mean": -0.729, "standard_error": 0.064, "cells": 121, "mean_from_the_stack_with_no_layer": -0.467}, "r2SCAN": {"vacuum_step_hafnia_less_silica_eV": -0.496, "slab_gap_eV": 1.05, "highest_filled_state_shares": {"O": 0.94, "Si": 0.0, "Hf": 0.04, "Ce": 0.01, "Li": 0.01}, "lowest_empty_state_shares": {"O": 0.03, "Si": 0.0, "Hf": 0.0, "Ce": 0.97, "Li": 0.0}, "threshold_shift_V": -1.427, "largest_force_left_eV_per_angstrom": 0.116, "dopants": {"Ce": {"effective_coordination_number": 4.64, "oxygen_bond_angstrom": 2.215, "share_of_its_oxygens_on_Si": 0.18, "share_of_its_oxygens_on_Hf": 0.82}, "Li": {"effective_coordination_number": 3.68, "oxygen_bond_angstrom": 1.96, "share_of_its_oxygens_on_Si": 0.39, "share_of_its_oxygens_on_Hf": 0.67}}, "Si_O_Si_bridges": 42, "oxygens_on_one_Si": 12, "O_O_bonds": 0}, "structure_from_the_learned_potentials": {"cell_angstrom": [10.5, 10.5, 28.0], "elements": "O O O O O Si O Si O O O O Si O Si O Si O Si O O O O Si O Si Si Si O Si O O O Si O Si Si O Si Si O O Si O O Si O Si O O O O O O O Si Si O O O O Si O O O O O O Si O O Si O O O O Hf O Hf Hf Hf Hf O O O O O O O Hf O O O O O O Hf O Hf Hf O O O O O O Hf O O O O Hf O Hf O O O Hf O Hf O O O O Hf O O O O O Hf Hf Hf O O Hf Hf O O Hf O Hf Hf Hf Ce Li O O Li Li O O Ce O O O Ce O Ce O O Li", "tags": "111010001010100110011111111010010001111111010010001100111010000001000010112111222221212221211121221211112122112121212222221122122212111112112112111111111111111111", "positions_angstrom": [[4.971, 4.113, 12.446], [2.219, 7.77, 9.763], [5.976, 6.109, 11.122], [7.817, 4.798, 7.863], [10.171, 4.391, 12.431], [1.522, 1.25, 6.112], [5.402, 3.393, 7.606], [4.64, 0.647, 6.244], [4.679, 8.348, 12.257], [2.52, 8.545, 5.292], [4.189, 4.656, 9.694], [1.077, 5.396, 6.593], [4.234, 0.778, 9.285], [9.558, 6.74, 7.824], [8.636, 4.002, 6.707], [9.74, 0.998, 9.472], [1.166, 8.042, 11.008], [3.071, 0.876, 5.998], [10.462, 2.067, 8.466], [2.027, 8.193, 12.372], [0.438, 6.586, 11.093], [7.735, 6.961, 9.512], [4.415, 3.066, 18.321], [9.702, 5.556, 11.431], [2.422, 9.1, 15.831], [9.185, 8.764, 15.513], [3.448, 7.403, 12.581], [1.106, 8.886, 6.01], [8.42, 6.348, 12.004], [4.436, 5.568, 5.611], [0.708, 10.421, 5.55], [0.85, 3.031, 9.481], [4.964, 9.688, 5.61], [10.241, 6.297, 6.405], [1.336, 2.779, 5.507], [8.561, 0.455, 13.529], [4.706, 5.136, 11.23], [9.4, 0.636, 12.128], [1.945, 2.458, 10.547], [10.366, 0.383, 10.893], [1.546, 5.533, 13.768], [9.355, 4.962, 9.952], [2.011, 4.146, 6.139], [0.186, 9.282, 10.727], [1.316, 8.785, 7.636], [4.153, 4.334, 8.091], [2.055, 3.688, 11.642], [5.995, 3.208, 6.082], [0.04, 7.7, 5.627], [4.352, 5.691, 7.232], [8.849, 9.458, 14.09], [7.006, 0.579, 13.136], [7.597, 3.036, 5.976], [9.241, 5.176, 5.738], [3.073, 10.138, 9.26], [1.2, 4.137, 13.047], [7.266, 7.09, 11.062], [9.753, 3.099, 7.448], [7.097, 8.591, 11.521], [5.626, 4.54, 5.217], [3.855, 8.33, 7.531], [4.02, 8.399, 5.902], [4.667, 7.1, 5.165], [5.421, 1.825, 5.478], [1.115, 1.322, 7.657], [5.383, 0.495, 10.342], [2.792, 3.655, 7.492], [5.012, 0.698, 7.828], [2.661, 8.774, 8.554], [3.067, 4.83, 5.097], [3.771, 6.905, 14.082], [8.626, 5.834, 8.793], [8.973, 3.24, 18.669], [6.079, 0.662, 19.287], [2.221, 1.993, 22.901], [0.766, 6.497, 17.037], [0.262, 2.419, 19.054], [9.382, 8.488, 18.797], [7.471, 8.391, 22.474], [2.219, 5.805, 21.379], [0.47, 8.392, 22.477], [0.471, 3.14, 22.477], [7.471, 6.918, 21.086], [9.21, 0.677, 19.335], [0.47, 9.642, 20.892], [10.316, 9.571, 16.328], [0.471, 1.669, 21.087], [5.722, 7.246, 22.901], [0.471, 4.392, 20.894], [7.864, 9.721, 18.541], [9.218, 9.685, 22.848], [2.334, 1.352, 16.101], [2.312, 6.073, 19.291], [1.293, 1.119, 11.18], [9.22, 1.993, 22.9], [7.554, 0.863, 17.203], [3.971, 8.391, 22.478], [7.47, 1.668, 21.086], [8.564, 5.522, 15.393], [5.72, 5.804, 21.379], [1.844, 8.736, 18.462], [3.42, 6.105, 11.577], [5.675, 5.467, 19.166], [9.922, 4.101, 16.01], [2.22, 7.244, 22.903], [9.312, 5.829, 19.321], [5.719, 0.555, 21.376], [9.22, 7.244, 22.902], [5.47, 8.808, 15.272], [1.794, 0.888, 19.11], [3.968, 4.39, 20.895], [0.343, 7.205, 18.836], [7.47, 9.642, 20.891], [5.738, 10.066, 12.017], [3.968, 9.641, 20.893], [3.047, 4.58, 16.26], [2.218, 9.686, 22.851], [2.22, 0.556, 21.377], [0.471, 6.919, 21.088], [9.22, 0.556, 21.375], [5.72, 1.995, 22.901], [5.72, 4.436, 22.853], [7.573, 3.752, 14.867], [1.729, 3.537, 18.287], [7.47, 3.14, 22.477], [3.97, 1.668, 21.088], [5.163, 2.042, 15.534], [3.97, 6.917, 21.09], [7.468, 4.392, 20.894], [2.217, 4.435, 22.854], [7.591, 4.802, 18.716], [9.221, 5.805, 21.378], [5.568, 1.659, 17.572], [4.216, 0.338, 13.119], [6.88, 3.366, 17.377], [1.461, 3.173, 16.146], [3.693, 4.958, 18.271], [9.22, 4.434, 22.85], [0.053, 1.759, 17.112], [8.61, 2.432, 16.362], [5.721, 9.686, 22.85], [1.393, 10.393, 17.193], [6.183, 7.492, 16.537], [3.97, 3.14, 22.478], [3.975, 8.658, 18.725], [2.081, 5.464, 10.383], [6.135, 8.468, 18.391], [6.519, 6.157, 14.907], [7.784, 1.879, 19.248], [3.117, 2.213, 19.165], [9.551, 7.228, 15.053], [7.768, 6.037, 17.116], [5.495, 3.969, 14.621], [4.248, 6.825, 17.233], [4.218, 10.486, 17.463], [7.898, 8.719, 16.533], [4.005, 10.482, 15.086], [1.346, 2.987, 14.135], [2.101, 6.808, 15.52], [8.99, 1.486, 14.678], [3.361, 2.088, 9.794], [5.614, 7.547, 13.85]]}, "structure_after_r2SCAN": {"cell_angstrom": [10.5, 10.5, 28.0], "elements": "O O O O O Si O Si O O O O Si O Si O Si O Si O O O O Si O Si Si Si O Si O O O Si O Si Si O Si Si O O Si O O Si O Si O O O O O O O Si Si O O O O Si O O O O O O Si O O Si O O O O Hf O Hf Hf Hf Hf O O O O O O O Hf O O O O O O Hf O Hf Hf O O O O O O Hf O O O O Hf O Hf O O O Hf O Hf O O O O Hf O O O O O Hf Hf Hf O O Hf Hf O O Hf O Hf Hf Hf Ce Li O O Li Li O O Ce O O O Ce O Ce O O Li", "tags": "111010001010100110011111111010010001111111010010001100111010000001000010112111222221212221211121221211112122112121212222221122122212111112112112111111111111111111", "positions_angstrom": [[4.946, 4.013, 12.356], [2.23, 7.743, 9.742], [5.971, 6.066, 11.14], [7.817, 4.798, 7.863], [10.162, 4.35, 12.405], [1.522, 1.25, 6.112], [5.402, 3.393, 7.606], [4.64, 0.647, 6.244], [4.624, 8.329, 12.189], [2.52, 8.545, 5.292], [4.186, 4.637, 9.68], [1.077, 5.396, 6.593], [4.244, 0.771, 9.28], [9.558, 6.74, 7.824], [8.636, 4.002, 6.707], [9.729, 0.979, 9.428], [1.157, 8.006, 10.969], [3.071, 0.876, 5.998], [10.462, 2.067, 8.466], [1.994, 8.149, 12.348], [0.431, 6.549, 11.053], [7.717, 6.939, 9.516], [4.376, 2.854, 18.158], [9.703, 5.52, 11.406], [2.371, 8.957, 15.66], [9.126, 8.593, 15.325], [3.418, 7.362, 12.543], [1.106, 8.886, 6.01], [8.415, 6.291, 11.989], [4.436, 5.568, 5.611], [0.708, 10.421, 5.55], [0.852, 3.024, 9.471], [4.964, 9.688, 5.61], [10.241, 6.297, 6.405], [1.336, 2.779, 5.507], [8.538, 0.344, 13.427], [4.693, 5.101, 11.205], [9.346, 0.566, 12.024], [1.944, 2.426, 10.526], [10.357, 0.34, 10.828], [1.552, 5.468, 13.721], [9.353, 4.938, 9.928], [2.011, 4.146, 6.139], [0.189, 9.244, 10.654], [1.316, 8.785, 7.636], [4.153, 4.334, 8.091], [2.056, 3.668, 11.6], [5.995, 3.208, 6.082], [0.04, 7.7, 5.627], [4.352, 5.691, 7.232], [8.789, 9.324, 13.923], [6.977, 0.544, 13.084], [7.597, 3.036, 5.976], [9.241, 5.176, 5.738], [3.086, 10.126, 9.272], [1.199, 4.084, 13.001], [7.258, 7.045, 11.068], [9.753, 3.099, 7.448], [7.076, 8.537, 11.535], [5.626, 4.54, 5.217], [3.855, 8.33, 7.531], [4.02, 8.399, 5.902], [4.667, 7.1, 5.165], [5.421, 1.825, 5.478], [1.115, 1.322, 7.657], [5.433, 0.493, 10.291], [2.792, 3.655, 7.492], [5.012, 0.698, 7.828], [2.661, 8.774, 8.554], [3.067, 4.83, 5.097], [3.766, 6.833, 14.019], [8.626, 5.834, 8.793], [8.902, 3.03, 18.475], [6.002, 0.445, 19.102], [2.153, 1.764, 22.722], [0.619, 6.278, 16.856], [0.2, 2.219, 18.922], [9.336, 8.286, 18.611], [7.403, 8.162, 22.295], [2.151, 5.576, 21.2], [0.402, 8.163, 22.298], [0.403, 2.911, 22.297], [7.403, 6.689, 20.907], [9.152, 0.473, 19.156], [0.402, 9.413, 20.713], [10.27, 9.374, 16.142], [0.403, 1.44, 20.908], [5.654, 7.017, 22.721], [0.403, 4.163, 20.715], [7.831, 9.519, 18.357], [9.15, 9.456, 22.669], [2.277, 1.186, 15.95], [2.238, 5.86, 19.109], [1.271, 1.09, 11.14], [9.151, 1.764, 22.721], [7.513, 0.688, 17.037], [3.903, 8.162, 22.298], [7.401, 1.439, 20.907], [8.567, 5.348, 15.228], [5.652, 5.575, 21.199], [1.807, 8.493, 18.216], [3.407, 6.066, 11.538], [5.619, 5.266, 18.99], [9.897, 3.928, 15.87], [2.152, 7.015, 22.724], [9.245, 5.623, 19.139], [5.651, 0.326, 21.197], [9.152, 7.015, 22.723], [5.431, 8.656, 15.152], [1.736, 0.65, 18.936], [3.9, 4.161, 20.716], [0.282, 6.984, 18.664], [7.402, 9.412, 20.712], [5.721, 10.038, 11.953], [3.9, 9.412, 20.714], [2.985, 4.426, 16.182], [2.15, 9.457, 22.672], [2.152, 0.326, 21.198], [0.403, 6.69, 20.908], [9.152, 0.327, 21.196], [5.652, 1.766, 22.722], [5.652, 4.207, 22.674], [7.574, 3.565, 14.686], [1.694, 3.304, 18.177], [7.402, 2.911, 22.298], [3.902, 1.439, 20.908], [5.11, 1.881, 15.382], [3.902, 6.688, 20.911], [7.4, 4.162, 20.714], [2.149, 4.206, 22.674], [7.538, 4.608, 18.54], [9.152, 5.576, 21.199], [5.536, 1.471, 17.412], [4.178, 0.335, 12.964], [6.81, 3.203, 17.16], [1.409, 3.011, 16.049], [3.659, 4.747, 18.177], [9.152, 4.205, 22.671], [0.011, 1.574, 16.974], [8.585, 2.258, 16.239], [5.653, 9.457, 22.671], [1.322, 10.225, 17.025], [6.145, 7.305, 16.37], [3.902, 2.911, 22.299], [3.942, 8.536, 18.53], [2.067, 5.416, 10.362], [6.096, 8.276, 18.217], [6.48, 5.966, 14.744], [7.732, 1.671, 19.092], [3.066, 1.958, 18.959], [9.47, 7.066, 14.845], [7.729, 5.84, 16.935], [5.517, 3.779, 14.498], [4.208, 6.657, 17.092], [4.155, 10.329, 17.281], [7.85, 8.538, 16.355], [3.927, 10.333, 14.908], [1.357, 2.891, 14.031], [2.156, 6.667, 15.521], [9.045, 1.331, 14.573], [3.365, 2.072, 9.784], [5.64, 7.422, 13.699]]}, "run_times": ["melt and quench of 2 cells with the learned potential PET-MAD, 64 runs (162 atoms): 2,129 to 5,358 s each on 4 vCPUs (AMD EPYC, Intel Xeon).", "r²SCAN relaxation, 128 runs (162 atoms): 332 to 5,263 s each on 16 vCPUs (AMD EPYC, Intel Xeon).", "HSE06 single point, 4 runs (162 atoms): 456 to 1,578 s each on 16 vCPUs (AMD EPYC, Intel Xeon)."]}